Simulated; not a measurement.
{"formula": "Pd6Pt2Sb", "space_group": "Immm", "property": "Mössbauer parameters", "of": {"nucleus": "121Sb"}, "method": {"name": "r²SCAN", "program": "dft", "known_error": "In our tests its isomer shifts missed 16 measured ones by 0.5 mm/s on average, and its quadrupole couplings missed 83 measured ones of various elements, three of them Sb's, by 10% in the median."}, "notes": ["The parameters are for atoms at rest. Velocities are for the γ ray of 37.13 keV. The coupling is eQVzz, for the ground level's tabulated quadrupole moment Q of −543 mb (Stone, IAEA, INDC(NDS)-0833, 2021).", "The isomer shift is against InSb, from the density at the nucleus by a straight line that is fitted to the measured shifts of 16 sites. In our tests that line put InSb itself at +0.47 mm/s, and not at zero. How well it ranks similar crystals hasn't been tested.", "Spin–orbit coupling is left out, which can move the gradients at and beside Pt and Sb. In our tests it moved some heavy elements' by next to nothing, and Bi's in Bi₂Se₃ by over half."], "structure": {"cell": {"a": 4.656, "b": 7.618, "c": 8.14}, "sites": [["Pd", "4g", 0, 0.3161, 0], ["Pd", "8l", 0, 0.3203, 0.3315], ["Pt", "4i", 0, 0, 0.1684], ["Sb", "2c", 0.5, 0.5, 0]], "relaxed_in": "r²SCAN", "starting_structure": "a calculated one from the Alexandria database"}, "values": {"sites": {"Sb": {"isomer_shift_mm_per_s": 1.55, "quadrupole_coupling_mm_per_s": -2.17, "Vzz_1e21_V_per_m2": 4.94, "asymmetry": 0.36, "Vzz_axis": "along b"}}}, "ground_state": {"method": "r²SCAN", "program": "dft", "energy_above_hull_meV_per_atom": 83, "magnetic_order": "none"}, "notes_on_the_results": {"notes": ["By Löwdin's projections, Sb's valence shell holds 1.55 s and 3.14 p electrons, of which the p orbital along the axis of Vzz holds 1.01 electrons, and the two across it 1.06 each on average. These counts move charge from anions to cations, so they compare only between sites with like neighbours, and to about 0.03 electron. In our tests an imbalance of under 0.2 electron followed the gradient poorly. In a few test crystals an s electron was worth about −19 mm/s of shift, and a p electron +1."]}, "run_times": {"this_property": ["r²SCAN single point with electric field gradients, 2 runs (9 atoms): 15 s (1,296 k-points) and 26 s (2,916 k-points) on 16 vCPUs.", "r²SCAN single point (9 atoms, 576 k-points): 61 s on 4 vCPUs (Intel Xeon).", "Together these used 15 vCPU-minutes."]}}